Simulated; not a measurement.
{"formula": "Sc5Ga2Bi", "space_group": "I4/mcm", "property": "magnetic ordering temperature, exchange couplings and magnons", "method": {"name": "r²SCAN linear response, with a classical Monte Carlo", "program": "The DFT code and UppASD 6.0.2"}, "notes": ["The spins are turned slightly, with all the electrons free to relax, and the energy is mapped on E = −Σ J e·e over pairs of unit vectors, so a positive J favours parallel spins.", "The Curie–Weiss temperature is much rougher than an ordering temperature, and can have the wrong sign where couplings compete.", "A coupling's neighbours are the number of such pairs that an atom of its first site has, on average.", "An element's sites are numbered as they come in the structure.", "The values leave out spin–orbit coupling."], "caution": "Some of these results are doubtful; see the notes after them.", "values": {"curie_temperature_K": 187, "mean_field_temperature_K": 211, "curie_weiss_temperature_K": 211, "model_keeps_the_order": true, "magnon_bandwidth_meV": 67, "mean_spins_with_what_they_induce_μB": {"Sc1": 2.03}, "chief_couplings": [{"pair": "Sc1–Sc1", "distance_Å": 5.22, "neighbours": 4, "J_meV": 4.42}, {"pair": "Sc1–Sc1", "distance_Å": 6.45, "neighbours": 2, "J_meV": 1.97}, {"pair": "Sc1–Sc1", "distance_Å": 7.38, "neighbours": 4, "J_meV": 1.64}, {"pair": "Sc1–Sc1", "distance_Å": 8.3, "neighbours": 8, "J_meV": 1.25}, {"pair": "Sc1–Sc1", "distance_Å": 10.44, "neighbours": 4, "J_meV": 1.05}, {"pair": "Sc1–Sc1", "distance_Å": 11.67, "neighbours": 8, "J_meV": 0.66}]}, "structure": {"cell": {"a": 7.384, "c": 12.904}, "sites": [["Sc", "4c", 0, 0, 0], ["Sc", "16l", 0.1589, 0.6589, 0.1425], ["Ga", "8h", 0.3662, 0.8662, 0], ["Bi", "4a", 0, 0, 0.25]], "relaxed_in": "r²SCAN", "starting_structure": "a calculated one from the Alexandria database"}, "ground_state": {"method": "r²SCAN", "program": "dft", "energy_above_hull_meV_per_atom": 2, "magnetic_order": "ferromagnetic"}, "notes_on_the_results": {"notes": ["In this calculation it is a metal. The moment on Sc2 (0.35 μB) counts as induced, and not as a spin. Induced moments are by Hirshfeld's partitioning.", "All of one atom's couplings add up to: Sc1 +54.4 meV. The model fades them out between 12 and 24 Å, and each sum is of the faded ones, though the chief couplings are given whole.", "In the model this order is stable against every small turn, so no spiral, canting or other order lies lower.", "The magnons are from linear spin-wave theory without anisotropy, and the stiffness D of ħω = Dq² is 624 meV Å², the geometric mean of three principal values that run from 470 to 720. That is an exchange stiffness A of 2.9 pJ/m. But the long waves depend too much on distant couplings for that to be given as a value. The higher magnons would be broadened by the electrons' spin flips.", "The response is on a k-mesh of 245 points, with a smearing of 0.1 eV.", "A metal's distant couplings converge slowly. In our test on 142 metals of up to 16 atoms, by the force theorem, a k-mesh 1.5 times as fine, with the couplings faded out by 36 Å, changed the mean-field temperature by a median 1%. It changed those stiffnesses and magnon speeds that we would give as values by a median 3%, and one in ten by over 14%, and it reversed the order's stability against small turns in 9 of the metals.", "The remaining notes are on the crystal's structure and ground state.", "DFT often gives a metal weak moments that the real one lacks, so this one's may not be real."]}, "run_times": {"this_property": ["r²SCAN single point (16 atoms, 75 k-points, spin-polarised, light settings): 34 s on 4 vCPUs (Intel Xeon).", "r²SCAN single point with exchange couplings (16 atoms, 245 k-points, spin-polarised): 8.2 min on 16 vCPUs (Intel Xeon).", "UppASD, classical Heisenberg Monte Carlo temperature scan with the model's ground state and spin waves (2 spins and 322 couplings per cell, supercells of some thousands of spins): 4.2 min on 2 vCPUs (AMD EPYC).", "Together these used 2.4 vCPU-hours."]}}